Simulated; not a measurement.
{"formula": "NdRh2Ge2", "space_group": "I4/mmm", "property": "surface energy and work function", "of": {"face": "(1 0 1)", "terminations": ["Nd, with Rh at 0.96 Å beneath it as cut", "Rh, with Ge at 0.48 Å beneath it as cut"]}, "method": {"name": "r²SCAN on a slab", "program": "our DFT code", "known_error": "In our r²SCAN tests, work functions were 0.2 eV too low on average and up to 0.7 (37 faces of 16 crystals), and five elements' mean surface energies within 21% of measurement; compounds' are untested."}, "notes": ["The surface stress is rough: in our test on one face of a metal, it went from 0.8 to 1.9 N/m with the mesh and the thickness.", "The cut breaks 17.1 Nd–Ge (3.22 Å), 17.1 Nd–Rh (3.34 Å), 8.5 Rh–Ge (2.45 Å) and 8.5 Rh–Rh (2.94 Å) bonds per nm², for the two new faces together.", "The slab's two sides differ, so its energy and stress are their means, and any pair of numbers is in the order of the terminations.", "The slab is bare and stoichiometric. A learned potential (PET-OMat) chose its cut and starting positions, from which r²SCAN relaxed it, with its middle held. A reconstruction may have been missed, and no other thickness was tried.", "The remaining notes are on the crystal's structure and ground state.", "Nd is calculated as trivalent, with its 4f electrons held in the core, so their moment and levels are left out. Its PAW file is pslibrary's, regenerated with an added f projector that was set by agreement with VASP."], "caution": "The crystal's structure or ground state is in some doubt; see the notes after the results.", "structure": {"cell": {"a": 4.153, "c": 10.475}, "sites": [["Nd", "2a", 0, 0, 0], ["Rh", "4d", 0, 0.5, 0.25], ["Ge", "4e", 0, 0, 0.375]], "relaxed_in": "r²SCAN", "starting_structure": "a measured one from the Crystallography Open Database", "slab": {"atoms": 20, "thickness_A": 15.4, "surface_cell": {"a": 4.15, "b": 6.0, "gamma": 110.2}}}, "values": {"mean_surface_energy_J_per_m2": 1.63, "work_function_eV": [2.48, 4.8], "mean_tensile_surface_stress_averaged_over_directions_N_per_m": 1.0, "outer_atoms_move_out_from_slab_middle_A": [{"Nd": -0.2}, {"Rh": -0.29}]}, "ground_state": {"method": "r²SCAN", "program": "our DFT code", "energy_above_hull_meV_per_atom": 0, "magnetic_order_without_4f_moments": "none"}, "notes_on_the_results": {"notes": ["Another cut of this face gives 1.62 J/m².", "The remaining notes are on the crystal's structure and ground state.", "Learned potentials relaxed some other structures of this formula and put them higher, and DFT didn't calculate them, so one may still be lower."]}, "run_times": {"this_property": ["The learned potential PET-OMat, first guess at the structure, which DFT may not use (5 atoms): 6 s on 4 vCPUs (AMD EPYC).", "The learned potential PET-OMat, screening and relaxations of candidate slabs, 3 runs (at most 112 atoms): from 23 s (1 face) to 95 s (13 faces) on 16 vCPUs, summing to 2.5 min.", "Our DFT code, r²SCAN relaxation in a fixed cell, 5 runs (cell with vacuum): from 16 s (15 atoms, 81 k-points, 5 steps) to 85 s (40 atoms, 36 k-points, 6 steps) on 16 vCPUs (AMD EPYC), summing to 4.9 min.", "Our DFT code, r²SCAN single point, 4 runs: from 59 s (5 atoms, 2,548 k-points) to 1.7 min (15 atoms, 196 k-points, cell with vacuum) on 4 vCPUs (Intel Xeon), summing to 5.6 min.", "Our DFT code, r²SCAN single point, 6 runs: from 22 s (10 atoms, 1,300 k-points) to 93 s (40 atoms, 70 k-points, cell with vacuum) on 16 vCPUs, summing to 5.9 min.", "Together these used 3.9 vCPU-hours.", "These runs were for 5 cuts of its faces together."]}}